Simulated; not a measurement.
{"formula": "As2Te2S", "space_group": "P-1", "property": "lattice thermal conductivity", "of": {"temperature_K": 300}, "method": {"name": "the phonons' Boltzmann equation with three-phonon, four-phonon and isotope scattering, and wave-like tunnelling between branches, on forces from r²SCAN+rVV10", "program": "The DFT code, phono3py 4.13 and FourPhonon 1.3, with our own scripts for the force constants", "known_error": "In our test of r²SCAN+rVV10 near 300 K on 14 crystals of layers or chains, and none of molecules, it was typically a factor of 1.4 from the measured value, and mostly too high."}, "notes": ["Te and S are ordered here on sites with like surroundings, over which a real sample may mix them at random. The conductivity is the ordered model's. Scattering by disorder is left out, so the disordered alloy's may be several times lower, above all where it mixes unlike masses.", "The conductivity is a mean over directions, for the perfect lattice as it is at 0 K, whether or not that survives to this temperature.", "The force constants were fitted to the forces in 142 randomly displaced supercells, with Born charges found by perturbation theory with r²SCAN.", "Across weak bonds the value is the least sure: in three layered crystals, other random supercells moved it by 11 to 24%, and the ratio of the best direction to the worst by up to 37%.", "The strongest bonds set the cubic forces' share, which says little of a loosely held atom.", "The carriers' medians are weighted by the heat that each mode carries, and that of the free path needn't be the product of the other two. These medians follow whichever modes still carry the heat, so more scattering can raise them.", "Branches are counted from the lowest at each wavevector.", "The phonons' mesh has 891 wavevectors, and a listed mode's share of the heat is that of all its equivalent wavevectors together. The modes nearest Γ also stand for the longer waves that the mesh misses, so their shares, and those of the lowest frequencies, depend on the mesh.", "Tunnelling between branches is in the conductivity, and is left out of the shares of the heat and of the medians.", "An element's sites are numbered in the order in which the structure lists them.", "Wavevectors q are in the reciprocal axes of the conventional cell.", "The values leave out spin–orbit coupling."], "caution": "The crystal's structure or ground state is in some doubt; see the notes after the results.", "structure": {"cell": {"a": 6.094, "b": 6.685, "c": 7.64, "alpha": 80.08, "beta": 79.14, "gamma": 77.26}, "sites": [["As", "2i", 0.0673, 0.2429, 0.2349], ["As", "2i", 0.3547, 0.7342, 0.1245], ["Te", "2i", 0.2194, 0.2193, 0.8892], ["Te", "2i", 0.399, 0.3708, 0.3314], ["S", "2i", 0.2, 0.9068, 0.361]], "relaxed_in": "r²SCAN+rVV10", "starting_structure": "a calculated one from the Alexandria database"}, "values": {"conductivity_W_per_m_K": 0.97, "conductivity_by_axis_W_per_m_K": {"a": 0.98, "b": 1.1, "c": 0.79}, "principal_conductivities_W_per_m_K": [0.72, 0.98, 1.2], "isotopically_pure_conductivity_W_per_m_K": 0.97, "conductivity_in_100_nm_grains_W_per_m_K": 0.75, "conductivity_by_axis_within_one_100_nm_grain_W_per_m_K": {"a": 0.79, "b": 0.9, "c": 0.56}, "frequency_below_which_heat_is_carried_in_100_nm_grains_cm-1": {"50%": 28, "90%": 88}, "percent_of_heat_by_the_lowest_three_branches_in_100_nm_grains": 67, "lattice_thermal_diffusivity_mm2_per_s": 0.73, "isochoric_heat_capacity_MJ_per_m3_K": 1.33, "heat_carriers": {"median_free_path_nm": 18, "median_speed_km_per_s": 1.4, "median_lifetime_ps": 12, "percent_of_heat_capacity_that_carries_half_the_heat": 1.1}, "frequency_below_which_heat_is_carried_cm-1": {"50%": 24, "90%": 70}, "percent_of_heat_by_frequency_cm-1": {"0 to 20": 40, "20 to 40": 35, "40 to 60": 11, "60 to 80": 5, "80 to 100": 1, "100 to 120": 1, "120 to 140": 1, "over 140": 5}, "percent_of_heat_by_branch": {"1": 23, "2": 29, "3": 22, "4": 4, "5": 3, "6": 4, "7 to 30": 16}, "modes_that_carry_the_most_heat": [{"branch": 3, "at": "q = (0, 0, 1/9)", "equivalent_wavevectors": 2, "frequency_cm-1": 13, "speed_km_per_s": 2.8, "lifetime_ps": 64, "percent_of_heat": 2.9}, {"branch": 2, "at": "q = (0, 0, 1/9)", "equivalent_wavevectors": 2, "frequency_cm-1": 8, "speed_km_per_s": 1.9, "lifetime_ps": 96, "percent_of_heat": 2.1}, {"branch": 3, "at": "q = (0, 1/9, 0)", "equivalent_wavevectors": 2, "frequency_cm-1": 17, "speed_km_per_s": 2.8, "lifetime_ps": 30, "percent_of_heat": 1.6}, {"branch": 2, "at": "q = (0, 1/9, 0)", "equivalent_wavevectors": 2, "frequency_cm-1": 8, "speed_km_per_s": 1.5, "lifetime_ps": 83, "percent_of_heat": 1.3}, {"branch": 2, "at": "q = (0, 1/9, −1/9)", "equivalent_wavevectors": 2, "frequency_cm-1": 13, "speed_km_per_s": 2.1, "lifetime_ps": 54, "percent_of_heat": 1.2}, {"branch": 1, "at": "q = (1/11, 1/9, 1/9)", "equivalent_wavevectors": 2, "frequency_cm-1": 10, "speed_km_per_s": 1.7, "lifetime_ps": 65, "percent_of_heat": 1.2}, {"branch": 3, "at": "q = (1/11, 0, 0)", "equivalent_wavevectors": 2, "frequency_cm-1": 13, "speed_km_per_s": 2.6, "lifetime_ps": 29, "percent_of_heat": 1.2}, {"branch": 2, "at": "q = (0, 1/9, 1/9)", "equivalent_wavevectors": 2, "frequency_cm-1": 14, "speed_km_per_s": 1.9, "lifetime_ps": 54, "percent_of_heat": 1.1}], "heat_capacity_weighted_anharmonic_linewidth_percent_of_frequency": 2.0, "cubic_forces_at_classical_thermal_displacements_percent_of_harmonic": 19, "four_phonon_percent_of_heat_carrying_phonons_scattering": 11, "tunnelling_percent_of_conductivity": 6}, "ground_state": {"method": "r²SCAN+rVV10", "program": "dft", "energy_above_hull_meV_per_atom": 59, "magnetic_order": "none"}, "notes_on_the_results": {"notes": ["The direction of the lowest principal value lies 32° from c.", "The conductivity would be 13% higher without four-phonon scattering, and 1% lower in the relaxation-time approximation.", "Our own correction for the longest sound waves, which phono3py's mesh samples poorly, gives 11% of the conductivity.", "The grains' walls are taken to scatter every phonon. The conductivity in grains includes 0.06 W/(m K) of tunnelling, which was calculated again with the walls' scattering added to the modes' widths. The values by axis within one grain include tunnelling.", "Tunnelling isn't calculated again for the mean values without four-phonon scattering and with one isotope of each element, but is held at 0.06 W/(m K).", "By the fitted force constants, the lowest optical mode at Γ is 37 cm⁻¹, with 70% of its kinetic energy on Te (47% on Te2 and 23% on Te1) and 25% on As (16% on As2); and the lowest mode of the waves that double the cell, at q = (0, 0, 1/2), is 18 cm⁻¹, moving the atoms mostly along b, with 59% of its kinetic energy on Te (32% on Te1 and 27% on Te2) and 35% on As (19% on As2 and 15% on As1). Under 40 cm⁻¹ the fit can be off by tens of cm⁻¹, and can hide a weak instability. A mode can be low because its atoms are heavy, so these shares needn't show which atom is held most loosely.", "A separate calculation of its harmonic spectrum, by frozen waves, found no imaginary mode at its own wavevectors.", "The remaining notes are on the crystal's structure and ground state.", "The crystal's relaxation moved far from the starting structure.", "Another structure of this formula, one built by analogy with a form of Bi₂Te₂S, in space group R-3m, whose strongest bonds, judged by their lengths, form layers, lies 28 meV per atom below the crystal.", "In r²SCAN+rVV10, a gap as narrow as this crystal's is often half the real one, or less."]}, "run_times": {"this_property": ["Drawing of randomly displaced supercells: 2 s on 4 vCPUs (AMD EPYC).", "r²SCAN+rVV10 single point, 142 runs: from 7 s (30 atoms, 2×2×2 k-mesh) to 27 s (50 atoms, 12 k-points) on 16 vCPUs (AMD EPYC), summing to 34 min.", "r²SCAN+rVV10 single point, 4 runs (30 atoms, 6 k-points): 21 to 23 s each on 4 vCPUs (AMD EPYC), summing to 88 s.", "r²SCAN DFPT permittivity and Born charges with their ground state (10 atoms, 144 k-points, 360-point k-mesh for the density and further k-points of its own for the field's response): 3.8 min on 16 vCPUs (AMD EPYC).", "phono3py and FourPhonon, phonon Boltzmann transport with three-phonon scattering and randomly sampled four-phonon processes, after a fit of force constants to given forces (10 atoms, 891 three-phonon q-points): 7.5 min on 16 vCPUs (AMD EPYC).", "Together these used 12 vCPU-hours."]}}